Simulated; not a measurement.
{"formula": "LuTaO4", "space_group": "C2/c", "property": "point defect", "of": {"defect": "Mg on Lu's site"}, "method": {"name": "r²SCAN supercell at one k-point, searched from several starting structures in PBEsol, corrected for its size, and set against HSE06's band edges", "program": "VASP 6.6.1, with our DFT code for the band edges and the permittivity, and pydefect 0.10.1 for the correction", "known_error": "Twenty-four acceptors' levels were 0.26 eV from measured ones on average, and mostly too deep, and localised holes were up to 0.8 eV too deep; formation energies were 0.5 eV off for Schottky and Frenkel pairs, nearly all in halides, and a like calculation of neutral oxygen vacancies was 0.8 eV off."}, "notes": ["Charges from +3 to −1 were calculated, in a supercell of 60 atoms whose images lie 9.7 Å apart. There, at one mean-value k-point, away from Γ, VASP relaxed 14 defect structures with PBEsol, and then, with r²SCAN, the best at each charge that the defect held. A relaxation stops, often at its first step in the second functional, once it is predicted to gain under 4 meV more in the first or 8 meV in the second, and that gain is counted. One that runs out of steps may have up to 50 meV left. The size correction (after Kumagai and Oba) uses a static permittivity of 14 to 29 by axis.", "Its structure at a charge of +1 isn't described here, and may differ by bonds that are broken or made. Only the nearest neighbours are listed, so longer bonds may be left out. In such a compound of Ta, HSE06's gap may be too wide as well as too narrow, and the levels' depths err with it. The edges' error also passes into the formation energies of charged states, and of those with a shallow or localised carrier.", "The remaining notes are on the crystal's structure and ground state.", "In a wide-gap oxide of Ti, V, Nb, Ta, Mo or W, the gap in r²SCAN is typically 0 to 15% below the measured edge of absorption, by our tests."], "caution": "Some of these results are doubtful; see the notes after them.", "values": {"host_band_gap_eV": 5.72, "stable_charges": null, "transition_levels": [{"charges": "+2/+1", "above_valence_band_eV": null, "below_conduction_band_eV": null}, {"charges": "+1/0", "above_valence_band_eV": null, "below_conduction_band_eV": null}, {"charges": "0/-1", "above_valence_band_eV": 0.81, "below_conduction_band_eV": 4.91, "kind": "hole localised at the defect"}], "formation_energy_with_fermi_level_at_valence_band_top_eV": {"+3": null, "+2": null, "+1": null, "0": 2.49, "-1": 3.29}, "formation_energy_with_fermi_level_in_mid_gap_eV": 0.44, "growth_for_these_energies": {"favours_the_defect": "most", "chemical_potentials_from_elements_at_0_K_eV": {"Mg": -4.99, "Lu": -8.42}, "in_equilibrium_with": ["O₂ gas at 1000 K and 1 bar", "solid Mg₄Ta₂O₉ from the Materials Project", "solid MgTa₂O₆ from the Materials Project"]}, "unpaired_electrons": {"+2": null, "+1": 0, "0": 1, "-1": 0}, "capture_of_a_carrier": {"charge_before": 0, "captures": "electron", "zero_phonon_line_eV": 4.91, "relaxation_energy_eV": 1.54, "mean_phonon_energy_meV": 43, "huang_rhys_factor": 35.8, "classical_barrier_to_nonradiative_capture_eV": 1.85, "emission_peak_if_radiative_eV": 3.37, "emission_width_at_300_K_eV": 0.73}}, "structure": {"cell": {"a": 6.918, "b": 10.831, "c": 5.025, "beta": 131.04}, "sites": [["Lu", "4e", 0, 0.1314, 0.25], ["Ta", "4e", 0, 0.6033, 0.25], ["O", "8f", 0.1612, 0.2887, 0.6608], ["O", "8f", 0.246, 0.4684, 0.2173]], "relaxed_in": "r²SCAN", "starting_structure": "a calculated one from the Materials Project"}, "ground_state": {"method": "r²SCAN", "program": "our DFT code", "energy_above_hull_meV_per_atom": 0, "magnetic_order": "none"}, "notes_on_the_results": {"notes": ["Aligned by the mean electrostatic potential, HSE06's valence-band top lies 0.74 eV below r²SCAN's, and its conduction-band bottom 0.37 eV above r²SCAN's, whose gap is 4.60 eV with the supercell's settings. These values leave out spin–orbit coupling, which narrows the ground state's gap by 0.05 eV. Unless it is said below, a deep level stays put while those edges move, so its depth changes by that edge's shift.", "At the level (0/−1) the hole is localised on a pair of O that were 2.83 Å apart. Its energy is taken from the orbital that it empties, in the distorted cell with that orbital filled, since r²SCAN would spread it out, and moves with the valence-band top from r²SCAN to HSE06.", "At a charge of −1, it has 6 O at 2.12 to 2.34 Å, where Lu had 8 O at 2.25 to 2.42 Å (of which 2 O are now 2.68 Å away). At a charge of +2, with one unpaired electron and 84% of the atoms' spin on two O, it has 6 O at 1.99 to 2.27 Å, where Lu had 8 O at 2.25 to 2.42 Å (of which 2 O are now 2.90 to 2.93 Å away), and lies 0.6 Å off the site, and one O atom has moved 1.6 Å off its site. At a charge of 0 the defect has the localised hole. It is shared by two O, which close from 2.83 to 2.36 Å and hold 45% and 38% of its orbital.", "At a charge of +3 it or the atoms near it can rearrange, but the best such structure that was found didn't come out stable: it has 7 O at 2.04 to 2.35 Å, where Lu had 8 O at 2.25 to 2.42 Å (of which 1 O is now 2.82 Å away), and lies 0.5 Å off the site, and 2 O atoms have moved 1.2 to 1.4 Å off their sites.", "At a charge of 0 the defect can capture an electron from the conduction-band bottom, which frees 4.91 eV. The atoms then move, by 4.8 amu^½ Å in mass-weighted distance, and give 1.54 eV to phonons, so the emission peaks at 3.37 eV. Of that relaxation, 0.36 eV is the correction for the cell's size, mostly for the ions' polarisation beyond it. The motion and its forces are only those within the cell. By the forces that set off that motion, the phonons' mean energy is 43 meV, and so the Huang–Rhys factor is 36. That makes the band 0.61 eV wide at half its height in the cold, and 0.73 eV at 300 K. The two states' parabolas cross 1.8 eV up, which is the classical barrier to capture without light. Any error in HSE06's gap passes into these energies. Stiff modes rule the phonons' mean energy, so the Huang–Rhys factor is a lower bound. The electron is taken from its band's edge, though by this method it first traps itself in this crystal, by 0.64 eV, which would lower the zero-phonon line by as much. In our tests in GaN, this method's emission peaks were 0.15 to 0.9 eV too low.", "Where this defect's charge is +3, +2 or +1, an atom has left its site, or a carrier lies some way off, so the defect has no clear centre. The size correction's point charge is then put at whichever of several places, among the defect's parts, makes the correction largest. One point charge describes so extended a defect only roughly, so those energies and their levels are less sure.", "The closed shell at a charge of +1 came out unstable beside a stable open one, from whose structure it wasn't started. So a lower form or spin of it may have been missed, and its energy and levels aren't settled. By this method a hole also traps itself in the perfect crystal, by 0.37 eV, so no more than the rest of its depth binds it to the defect.", "These numbers aren't settled, and are only for information. With the Fermi level at the valence-band top, the formation energy came out at 2.39 eV at a charge of +1.", "O₂ is taken as no richer than at 1000 K and 1 bar, and all else is at 0 K. With the Fermi level less than 2.42 eV below the conduction-band bottom its energy is below zero, so it would form until it had pushed the Fermi level back.", "Another form of this crystal is 3 meV per atom lower, so this one may be unstable to a distortion that this supercell can't hold.", "With two or more holes, this defect may have a lower structure than the search found, since two O atoms can then bond, and not every pair was tried. So the values that this is likeliest to change aren't given, and the others are for the structures that were found.", "At one or more charges, the potentials at the distant atoms, on which the correction for the supercell's size is aligned, disagree among themselves. So that correction is unusually uncertain there, and the values that it's likeliest to spoil aren't given."]}, "run_times": {"this_property": ["Our DFT code, r²SCAN single point (12 atoms, 75 k-points): 8 s on 4 vCPUs (AMD EPYC).", "Our DFT code, HSE06 single point with band energies (12 atoms, 45 k-points, bands at 4 k-points): 45 s on 16 vCPUs (AMD EPYC).", "Our DFT code, r²SCAN single point with band energies (12 atoms, 147 k-points, bands at 4 k-points): 12 s on 4 vCPUs (AMD EPYC).", "Our DFT code, r²SCAN DFPT Γ-point phonons, permittivity and Born charges with their ground state (12 atoms, 75 k-points, further k-points of its own for the field's response): 20 s on 16 vCPUs (AMD EPYC).", "pydefect, finite-size charge corrections, 24 runs: 2 to 4 s each on 4 vCPUs (AMD EPYC), summing to 56 s.", "Its runs, timed or not, include those on the perfect crystal, and any on an element, but not those behind its hull of competing phases."]}}